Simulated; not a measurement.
{"formula": "MgZn4Ga", "space_group": "F-43m", "property": "electric field gradients and quadrupole couplings", "method": {"name": "r²SCAN", "program": "dft", "known_error": "In our tests on 74 crystals, 83 quadrupole couplings of various elements lay typically 10% from the measured ones, and within 25% four times in five, though small ones can be far off."}, "notes": ["The gradients are for atoms at rest. Vzz is the tensor's principal value of largest size. A coupling is the size of eQVzz/h, for the isotope's tabulated quadrupole moment Q (Stone, IAEA, INDC(NDS)-0833, 2021)."], "values": {"sites": {"Mg": {"Vzz_1e21_V_per_m2": 0.0}, "Zn": {"Vzz_1e21_V_per_m2": -2.6, "asymmetry": 0.0, "Vzz_axis": "along ⟨111⟩", "isotope": "67Zn", "quadrupole_coupling_size_MHz": 7.68, "highest_NQR_line_MHz": 2.3}, "Ga": {"Vzz_1e21_V_per_m2": 0.0}}}, "structure": {"cell": {"a": 7.282}, "sites": [["Mg", "4a", 0, 0, 0], ["Zn", "16e", 0.6254, 0.6254, 0.6254], ["Ga", "4c", 0.25, 0.25, 0.25]], "relaxed_in": "r²SCAN", "starting_structure": "a calculated one from the Alexandria database"}, "ground_state": {"method": "r²SCAN", "program": "dft", "energy_above_hull_meV_per_atom": 87, "magnetic_order": "none"}, "notes_on_the_results": {"notes": ["Among the atoms of Zn, Vzz lies along 4 different directions."]}, "run_times": {"this_property": ["r²SCAN single point with electric field gradients, 2 runs (6 atoms): 13 s (2,000 k-points) and 21 s (16×16×16 k-mesh) on 4 vCPUs (AMD EPYC)."]}}